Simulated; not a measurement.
{"formula": "Mo2O3", "space_group": "R-3c", "property": "phonon spectrum", "method": {"name": "harmonic phonons by finite displacements in r²SCAN+U", "program": "The DFT code for the forces and phonopy 4.13 for the interpolation, with our own scripts for the force constants and sums", "known_error": "In our tests of r²SCAN on magnetic insulators, mostly with a U, the highest optical frequency at Γ, without any longitudinal shift, was typically 1% from the measured one and at worst 35% (17 crystals), and the entropy, which lacks the spins' part, up to 22% too low (4)."}, "notes": ["The force constants are from frozen waves at 4 distinct wavevectors, on a superlattice that is at least 10 Å across.", "The LO–TO splitting is from Born charges and ε∞ found by perturbation theory with PBEsol+U, on the crystal as relaxed in PBEsol+U, with a U of 4.38 eV on Mo, so the longitudinal modes and the highest frequency are less sure than the rest.", "The optical frequencies at Γ are without the shift of the longitudinal modes.", "The sums over the modes are given whether or not the crystal survives to each temperature, and leave out anharmonicity, thermal expansion and the spins' part.", "An instability between the calculated wavevectors could be missed, as could a weak one to a uniform strain.", "The Debye temperature is that of a Debye spectrum with the same mean frequency, and can lie far from the usual one, which rests on the sound waves.", "The dispersion's lines are in the reciprocal axes of the conventional cell, and run from Γ up to the wave that doubles the primitive cell. A point with * is interpolated, which is least sure for the lowest branches, and can make a real mode imaginary. At ζ = 0 the longitudinal modes have their shift for that direction.", "Wavevectors q are in the reciprocal axes of the conventional cell.", "The remaining notes are on the crystal's structure and ground state.", "The gap in r²SCAN+U may be too narrow, but a U on Mo or W can also open a gap in a crystal that is really a metal.", "r²SCAN+U can choose the wrong magnetic order, or give one to a crystal that really has none."], "caution": "The crystal's structure or ground state is in some doubt; see the notes after the results.", "structure": {"cell": {"a": 5.293, "c": 14.885}, "sites": [["Mo", "12c", 0, 0, 0.1546], ["O", "18e", 0.3099, 0, 0.25]], "relaxed_in": "r²SCAN+U (U = 2.7 eV on Mo)", "starting_structure": "a calculated one from the Open Quantum Materials Database"}, "values": {"has_imaginary_modes": false, "highest_frequency_cm-1": 663, "optical_frequencies_at_gamma_cm-1": [180, 180, 191, 193, 215, 215, 251, 251, 298, 336, 336, 364, 364, 364, 383, 449, 475, 475, 478, 478, 505, 540, 540, 568, 587, 587, 650], "highest_longitudinal_frequency_at_gamma_cm-1": 663, "frequencies_at_zone_boundary_cm-1": {"q = (0, 1/2, 1)": [83, 116, 127, 145, 150, 159, 163, 184, 209, 229, 280, 281, 349, 350, 357, 375, 377, 382, 453, 461, 471, 491, 510, 514, 514, 542, 604, 609, 611, 640], "q = (1/2, 0, 1/2)": [116, 116, 134, 134, 165, 165, 209, 209, 232, 232, 237, 237, 342, 342, 367, 367, 381, 381, 468, 468, 491, 491, 512, 512, 561, 561, 583, 583, 631, 631], "q = (0, 0, 3/2)": [131, 131, 131, 131, 173, 173, 207, 207, 226, 226, 226, 226, 361, 361, 361, 361, 364, 364, 481, 481, 481, 481, 524, 524, 558, 558, 558, 558, 663, 663]}, "dispersion_cm-1": {"(ζ, 0, 0)": {"ζ = 0": [0, 0, 0, 180, 180, 191, 193, 215, 215, 251, 251, 299, 336, 336, 364, 364, 366, 383, 449, 475, 475, 478, 505, 540, 540, 544, 568, 587, 650, 663], "ζ = 3/4*": [83, 108, 148, 157, 168, 176, 177, 202, 210, 229, 251, 256, 351, 352, 362, 363, 377, 379, 457, 479, 484, 489, 497, 529, 545, 557, 564, 589, 647, 648], "ζ = 3/2": [83, 116, 127, 145, 150, 159, 163, 184, 209, 229, 280, 281, 349, 350, 357, 375, 377, 382, 453, 461, 471, 491, 510, 514, 514, 542, 604, 609, 611, 640]}, "(ζ, ζ, 0)": {"ζ = 0": [0, 0, 0, 180, 180, 191, 193, 215, 215, 251, 251, 299, 336, 336, 364, 364, 366, 383, 449, 475, 475, 478, 505, 540, 540, 544, 568, 587, 650, 663], "ζ = 1/3*": [106, 123, 138, 142, 155, 156, 169, 193, 232, 237, 247, 262, 345, 349, 361, 371, 381, 385, 464, 469, 473, 491, 505, 513, 534, 556, 587, 608, 611, 638], "ζ = 1/2": [83, 116, 127, 145, 150, 159, 163, 184, 209, 229, 280, 281, 349, 350, 357, 375, 377, 382, 453, 461, 471, 491, 510, 514, 514, 542, 604, 609, 611, 640]}, "(0, 0, ζ)": {"ζ = 0": [0, 0, 0, 180, 180, 191, 193, 215, 215, 251, 251, 299, 336, 336, 364, 364, 378, 383, 449, 475, 475, 478, 478, 540, 540, 568, 587, 587, 650, 659], "ζ = 3/4*": [72, 72, 103, 177, 177, 187, 188, 203, 203, 248, 248, 269, 346, 346, 364, 364, 366, 378, 476, 476, 481, 482, 482, 543, 543, 552, 578, 578, 659, 660], "ζ = 3/2": [131, 131, 131, 131, 173, 173, 207, 207, 226, 226, 226, 226, 361, 361, 361, 361, 364, 364, 481, 481, 481, 481, 524, 524, 558, 558, 558, 558, 663, 663]}}, "density_of_states": {"bin_width_cm-1": 40, "percent_of_modes": [0, 1, 5, 9, 11, 7, 7, 0, 8, 12, 0, 9, 10, 7, 6, 4, 4]}, "mean_frequency_cm-1": 360, "mean_frequency_by_element_cm-1": {"Mo": 217, "O": 456}, "debye_temperature_of_the_mean_frequency_K": 691, "widest_gap_cm-1": 64, "branch_groups": [{"branches": 12, "range_cm-1": [0, 299], "kinetic_energy_percent": {"Mo": 87, "O": 13}}, {"branches": 6, "range_cm-1": [336, 385], "kinetic_energy_percent": {"O": 87, "Mo": 13}}, {"branches": 12, "range_cm-1": [449, 663], "kinetic_energy_percent": {"O": 93}}], "zero_point_energy_meV_per_atom": 67.0, "vibrational_free_energy_meV_per_atom": {"50 K": 67, "100 K": 66, "200 K": 58, "298 K": 43, "600 K": -39, "1000 K": -203}, "vibrational_entropy_J_per_K_mol_atoms": {"50 K": 0.8, "100 K": 3.8, "200 K": 11.2, "298 K": 18.0, "600 K": 33.0, "1000 K": 45.2}, "isochoric_heat_capacity_J_per_K_mol_atoms": {"50 K": 2.1, "100 K": 7.0, "200 K": 14.8, "298 K": 19.1, "600 K": 23.2, "1000 K": 24.3}, "isochoric_specific_heat_at_298_K_J_per_g_K": 0.397, "mean_on_site_force_constant_N_per_m": {"Mo": 332, "O": 212}, "rms_displacement_along_one_axis_at_298_K_Å": {"Mo": 0.059, "O": 0.073}, "rms_displacement_along_one_axis_at_0_K_Å": {"Mo": 0.032, "O": 0.052}, "rms_displacement_by_axis_at_298_K_Å": {"Mo": {"c": 0.058, "perpendicular to c": 0.059}, "O": {"c": 0.075, "perpendicular to c": 0.072}}}, "ground_state": {"method": "r²SCAN+U", "program": "dft", "energy_above_hull_meV_per_atom": 0, "magnetic_order": "antiferromagnetic"}, "notes_on_the_results": {"notes": ["The zone's boundary is listed only where a wave doubles the cell. The softest mode there has 81% of its kinetic energy on Mo and 19% on O.", "The forces are those of its calculated antiferromagnetic order at 0 K.", "The remaining notes are on the crystal's structure and ground state.", "The crystal's relaxation moved far from the starting structure.", "The lowest calculated mixture of competing phases rests on the fitted energy of Mo, with which that metal's compounds are usually off by 0.1 eV for each of its atoms, and seldom by over 0.3. Alloys and other metal-rich compounds of Mo are left out in r²SCAN+U, and one of them might lower the mixture.", "A U works against bonds between atoms of Mo or W, and favours moments in their place. In this crystal, atoms of Mo or W have moments, and their polyhedra share edges or faces. Not all such neighbours really bond. But if these do, their moments, their couplings and the gap may be false, and a form with shorter bonds may be more stable. An oxide may also seem much more stable than it is: of 36 with such moments, the U lowered the energy above the hull in 28, and by over 100 meV per atom in 11."]}, "run_times": {"this_property": ["r²SCAN+U single point, 7 runs (10 atoms, 128 k-points, spin-polarised): 16 to 31 s each on 4 vCPUs (AMD EPYC), summing to 3.3 min.", "r²SCAN+U single point, 19 runs (20 atoms, 64 k-points, spin-polarised): 15 to 66 s each on 16 vCPUs (AMD EPYC), summing to 7.8 min.", "PBEsol+U single point, 2 runs (10 atoms, spin-polarised): 4 s (108 k-points) and 9 s (7×7×7 k-mesh) on 4 vCPUs.", "PBEsol+U relaxation (10 atoms, 108 k-points, spin-polarised, 7 steps): 11 s on 16 vCPUs (AMD EPYC).", "PBEsol+U single point with band energies, 3 runs (10 atoms, 7×7×7 k-mesh, spin-polarised): from 23 s (bands at 67 k-points) to 25 s (bands at 11 k-points) on 4 vCPUs (Intel Xeon), summing to 71 s.", "PBEsol+U DFPT permittivity and Born charges with their ground state (10 atoms, 108 k-points, 144-point k-mesh for the field's response in a reduced basis, 384-point k-mesh for the sum of the electric susceptibility, spin-polarised): 3.9 min on 4 vCPUs (Intel Xeon Platinum 8488C).", "phonopy, phonon spectrum and thermal properties from given force constants (10 atoms): 3 s on 4 vCPUs (AMD EPYC).", "phonopy, phonon density of states from given force constants (10 atoms): 2 s on 4 vCPUs (AMD EPYC).", "phonopy, phonon dispersion from given force constants (10 atoms): 1 s on 4 vCPUs (AMD EPYC).", "Together these used 2.7 vCPU-hours."]}}